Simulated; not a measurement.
{"formula": "Cr2(PO4)3", "space_group": "R-3c", "property": "phonon spectrum", "method": {"name": "harmonic phonons by finite displacements in r²SCAN+U", "program": "The DFT code for the forces and phonopy 4.13 for the interpolation, with our own scripts for the force constants and sums", "known_error": "In our tests on crystals that r²SCAN makes magnetic metals, the highest optical frequency at Γ, without any longitudinal shift, was typically 4% from the measured one and at worst 19% (12 crystals), but it gave a stable ferromagnet (hcp Co) a large imaginary mode in two programs."}, "notes": ["The force constants are from frozen waves at 6 distinct wavevectors, on a superlattice that is at least 16 Å across. The softest waves were calculated again with more k-points.", "Its magnetic state has less symmetry than its space group, as has any distortion that comes with it, which can split modes, and where it makes two kinds of one named point, the softer is listed.", "The electrons are smeared by 0.15 eV, which weakens any anomaly that comes from the Fermi surface.", "The sums over the modes are given whether or not the crystal survives to each temperature, and leave out anharmonicity, thermal expansion, the electrons' part and the spins' part.", "The k-points can move a metal's low modes far: in our tests a denser mesh raised one by half in one metal, and made a large imaginary one real in another.", "An instability that the Fermi surface causes between the calculated wavevectors could be missed, as could a weak one to a uniform strain.", "The Debye temperature is that of a Debye spectrum with the same mean frequency, and can lie far from the usual one, which rests on the sound waves.", "Wavevectors q are in the reciprocal axes of the conventional cell.", "The remaining notes are on the crystal's structure and ground state.", "r²SCAN+U can choose the wrong magnetic order, or give one to a crystal that really has none."], "caution": "Some of these results are doubtful; see the notes after them.", "structure": {"cell": {"a": 8.418, "c": 20.819}, "sites": [["Cr", "12c", 0, 0, 0.1386], ["P", "18e", 0.2846, 0, 0.25], ["O", "36f", 0.0173, 0.1932, 0.1895], ["O", "36f", 0.0251, 0.1898, 0.9145]], "relaxed_in": "r²SCAN+U (U = 1 eV on Cr)", "starting_structure": "a calculated one from the Alexandria database"}, "values": {"has_imaginary_modes": null, "highest_frequency_cm-1": 1062, "optical_frequencies_at_gamma_cm-1": [28, 29, 30, 91, 93, 144, 144, 147, 151, 153, 153, 154, 157, 169, 171, 193, 194, 194, 194, 195, 204, 217, 230, 230, 240, 263, 265, 267, 268, 281, 281, 296, 299, 299, 307, 309, 324, 325, 330, 330, 339, 340, 350, 361, 361, 371, 371, 372, 394, 401, 401, 406, 408, 434, 438, 438, 454, 477, 478, 479, 479, 498, 511, 518, 521, 526, 526, 543, 544, 570, 578, 579, 619, 619, 633, 844, 847, 903, 904, 946, 955, 955, 966, 971, 985, 986, 992, 1003, 1003, 1005, 1006, 1012, 1029, 1039, 1040, 1043, 1044, 1051, 1062], "frequencies_at_zone_boundary_cm-1": {"q = (1/2, 0, 1/2)": [17, 22, 53, 56, 81, 83, 106, 107, 117, 117, 123, 124, 154, 154, 164, 165, 180, 181, 202, 203, 215, 215, 218, 219, 231, 231, 238, 238, 249, 249, 276, 276, 287, 288, 297, 297, 302, 303, 318, 318, 327, 328, 333, 334, 336, 338, 350, 351, 367, 367, 385, 386, 395, 396, 414, 414, 422, 422, 433, 434, 492, 492, 498, 499, 502, 502, 509, 509, 523, 523, 535, 536, 595, 595, 599, 599, 614, 614, 883, 884, 910, 911, 927, 928, 964, 965, 970, 971, 975, 976, 1009, 1009, 1012, 1012, 1018, 1019, 1043, 1044, 1047, 1047, 1050, 1051], "q = (0, 0, 3/2)": [54, 54, 68, 68, 69, 69, 105, 105, 106, 106, 136, 136, 154, 154, 156, 156, 176, 176, 212, 212, 216, 216, 216, 216, 226, 226, 252, 252, 253, 253, 281, 281, 281, 281, 282, 282, 310, 310, 314, 314, 315, 315, 334, 334, 335, 335, 347, 347, 369, 369, 369, 369, 400, 400, 422, 422, 422, 422, 426, 426, 498, 498, 498, 498, 509, 509, 515, 515, 523, 523, 523, 523, 601, 601, 602, 602, 604, 604, 882, 882, 883, 883, 958, 958, 959, 959, 960, 960, 984, 984, 1010, 1010, 1011, 1011, 1017, 1017, 1042, 1042, 1042, 1042, 1055, 1055], "q = (0, 1/2, 1)": [54, 55, 72, 73, 85, 88, 93, 95, 106, 110, 122, 127, 129, 141, 146, 148, 159, 166, 183, 207, 212, 213, 232, 238, 242, 243, 247, 256, 265, 265, 267, 270, 283, 292, 293, 298, 300, 302, 303, 310, 312, 324, 334, 341, 346, 348, 348, 351, 356, 362, 392, 392, 400, 401, 418, 425, 426, 429, 429, 445, 477, 478, 483, 488, 502, 508, 525, 526, 526, 531, 533, 537, 577, 587, 604, 608, 609, 613, 882, 898, 899, 914, 926, 939, 945, 947, 977, 984, 987, 988, 998, 998, 1006, 1015, 1021, 1023, 1042, 1044, 1047, 1049, 1050, 1050]}, "dispersion_cm-1": {"(ζ, 0, 0)": {"ζ = 0": [0, 0, 0, 28, 29, 30, 91, 93, 144, 144, 147, 151, 153, 153, 154, 157, 169, 171, "…", 1040, 1043, 1044, 1051, 1062], "ζ = 3/4*": [42, 45, 58, 60, 76, 85, 90, 99, 104, 128, 135, 143, 144, 149, 158, "…", 1043, 1043, 1045, 1051, 1056], "ζ = 3/2": [54, 55, 72, 73, 85, 88, 93, 95, 106, 110, 122, 127, 129, 141, 146, "…", 1044, 1047, 1049, 1050, 1050]}, "(ζ, ζ, 0)": {"ζ = 0": [0, 0, 0, 28, 29, 30, 91, 93, 144, 144, 147, 151, 153, 153, 154, 157, 169, 171, "…", 1040, 1043, 1044, 1051, 1062], "ζ = 1/3*": [27, 28, 58, 66, 69, 88, 91, 94, 111, 116, 117, 132, 149, 156, 162, "…", 1043, 1049, 1049, 1050, 1050], "ζ = 1/2": [55, 61, 67, 72, 83, 87, 93, 94, 108, 111, 120, 128, 129, 140, 146, "…", 1045, 1046, 1049, 1049, 1051]}, "(0, 0, ζ)": {"ζ = 0": [0, 0, 0, 28, 29, 30, 91, 93, 144, 144, 147, 151, 153, 153, 154, 157, 169, 171, "…", 1040, 1043, 1044, 1051, 1062], "ζ = 3/4*": [42, 42, 44, 45, 60, 61, 81, 81, 138, 141, 143, 143, 147, 148, 158, "…", 1040, 1044, 1044, 1051, 1060], "ζ = 3/2": [54, 54, 68, 68, 69, 69, 105, 105, 105, 105, 136, 136, 155, 155, 156, 156, 176, 176, 212, 212, 216, 216, 216, 216, 226, 226, 252, 252, 253, 253, "…", 1011, 1011, 1017, 1017, 1042, 1042, 1042, 1042, 1055, 1055]}}, "density_of_states": {"bin_width_cm-1": 100, "percent_of_modes": [7, 12, 16, 16, 11, 11, 3, 0, 2, 10, 11]}, "mean_frequency_cm-1": 476, "mean_frequency_by_element_cm-1": {"Cr": 318, "P": 578, "O": 477}, "debye_temperature_of_the_mean_frequency_K": 913, "widest_gap_cm-1": 211, "branch_groups": [{"branches": 60, "range_cm-1": [0, 454], "kinetic_energy_percent": {"O": 75, "Cr": 16}}, {"branches": 12, "range_cm-1": [474, 544], "kinetic_energy_percent": {"O": 47, "P": 39, "Cr": 13}}, {"branches": 6, "range_cm-1": [570, 633], "kinetic_energy_percent": {"O": 55, "P": 34, "Cr": 11}}, {"branches": 18, "range_cm-1": [844, 1029], "kinetic_energy_percent": {"O": 67, "P": 32}}, {"branches": 6, "range_cm-1": [1039, 1062], "kinetic_energy_percent": {"O": 99}}], "zero_point_energy_meV_per_atom": 88.5, "vibrational_free_energy_meV_per_atom": {"50 K": 88, "100 K": 87, "200 K": 79, "298 K": 65, "600 K": -9, "1000 K": -159}, "vibrational_entropy_J_per_K_mol_atoms": {"50 K": 1.4, "100 K": 4.2, "200 K": 10.6, "298 K": 16.5, "600 K": 30.0, "1000 K": 41.7}, "isochoric_heat_capacity_J_per_K_mol_atoms": {"50 K": 2.4, "100 K": 6.3, "200 K": 12.6, "298 K": 16.5, "600 K": 21.7, "1000 K": 23.6}, "isochoric_specific_heat_at_298_K_J_per_g_K": 0.721, "mean_on_site_force_constant_N_per_m": {"Cr": 385, "P": 781, "O": 315}, "rms_displacement_along_one_axis_at_298_K_Å": null, "rms_displacement_along_one_axis_at_0_K_Å": null, "rms_displacement_by_axis_at_298_K_Å": null}, "ground_state": {"method": "r²SCAN+U", "program": "dft", "energy_above_hull_meV_per_atom": 81, "magnetic_order": "ferromagnetic"}, "notes_on_the_results": {"notes": ["The mode of 17 cm⁻¹ at q = (1/2, 0, 1/2) is within the calculation's noise of zero, and so might be imaginary.", "The zone's boundary is listed only where a wave doubles the cell. The softest mode there has 82% of its kinetic energy on O and 12% on P. O moves furthest.", "A mode at Γ or on the zone's boundary is too soft, beside the calculation's noise, to be sure of its frequency or that it's real, so the displacements are unsettled and may be far off, and the sums at 50 to 200 K are less sure than the rest.", "It's calculated as a metal, without LO–TO splitting, so if the real crystal has a gap, the top of each band of modes may be too low.", "The forces are those of its calculated ferromagnetic order at 0 K.", "The dispersion's lines are in the reciprocal axes of the conventional cell, and run from Γ up to the wave that doubles the primitive cell. A point with * is interpolated, which is least sure for the lowest branches, and can make a real mode imaginary. The moments make some equivalent directions unlike. Each line is only one of those, and its indices don't say which. Only the lowest and the highest modes are listed, and … stands for the rest.", "The remaining notes are on the crystal's structure and ground state.", "A distortion to a lower symmetry shifts atoms by up to 0.01 Å, which is averaged out in the structure that is given.", "The crystal comes out as a metal with its U, which suits insulators: a U favours moments, and an order of charges or orbitals that would open a gap can be missed."]}, "run_times": {"this_property": ["r²SCAN+U single point, 310 runs (spin-polarised): from 45 s (34 atoms, 128 k-points) to 20 min (68 atoms, 192 k-points) on 16 vCPUs, summing to 22 h.", "r²SCAN+U single point (68 atoms, 192 k-points, spin-polarised): 4.6 min on 32 vCPUs (AMD EPYC).", "phonopy, phonon spectrum and thermal properties from given force constants (34 atoms): 5 s on 4 vCPUs (AMD EPYC).", "phonopy, phonon density of states from given force constants (34 atoms): 3 s on 4 vCPUs (AMD EPYC).", "phonopy, phonon dispersion from given force constants (34 atoms): 2 s on 4 vCPUs (AMD EPYC).", "Together these used 353 vCPU-hours."]}}